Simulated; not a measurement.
{"formula": "La2PdAl", "space_group": "R3m", "property": "Bader charges", "method": {"name": "r²SCAN, with Bader's analysis of the density", "program": "our DFT code", "known_error": "In our tests on over 100 crystals, our DFT code's and VASP's mean charges of an element differed by 0.01 e in the median, and by about 0.3 e at most, in perchlorates, where our DFT code's match a calculation with all the electrons."}, "notes": ["A Bader charge is not an oxidation state: in a salt it's usually smaller, and in an alloy it also counts how the atoms share the space.", "Our own script averages the atoms' charges, and gives any maximum of the density on a bond between two like atoms of a non-metal or metalloid to those atoms.", "Electrons between the atoms, as in an electride, count as an atom's unless the density has a maximum there."], "structure": {"cell": {"a": 4.628, "c": 16.4}, "sites": [["La", "3a", 0, 0, 0], ["La", "3a", 0, 0, 0.2101], ["Pd", "3a", 0, 0, 0.4317], ["Al", "3a", 0, 0, 0.7752]], "relaxed_in": "r²SCAN", "starting_structure": "a calculated one from the Alexandria database"}, "values": {"mean_charges_e": {"La": 0.95, "Pd": -2.02, "Al": 0.13}, "mean_basin_volumes_Å3": {"La": 26.3, "Pd": 29.6, "Al": 19.2}}, "ground_state": {"method": "r²SCAN", "program": "our DFT code", "energy_above_hull_meV_per_atom": 91, "magnetic_order": "none"}, "run_times": {"this_property": ["Our DFT code, r²SCAN single point with Bader charges (4 atoms, 1,960 k-points): 53 s on 4 vCPUs (Intel Xeon)."]}}